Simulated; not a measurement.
{"formula": "NaYbCu2F8", "space_group": "I422", "property": "electric field gradients and quadrupole couplings", "method": {"name": "r²SCAN+U (U = 3 eV on Cu)", "program": "dft", "known_error": "In our tests on 74 crystals, none a known magnet or with a U, 83 quadrupole couplings lay typically 10% from the measured ones, but small ones can be far off, and in four salts with nearly degenerate d orbitals Fe's Mössbauer splittings were mostly 1.6 to 3 times too large."}, "notes": ["The gradients are for atoms at rest. Vzz is the tensor's principal value of largest size. A coupling is the size of eQVzz/h, for the isotope's tabulated quadrupole moment Q (Stone, IAEA, INDC(NDS)-0833, 2021).", "Spin–orbit coupling is left out, which can move the gradients at and beside Yb. In our tests it moved some heavy elements' by next to nothing, and Bi's in Bi₂Se₃ by over half.", "The gradients are those of the magnetic state, whose order, uneven filling of the orbitals or slight distortion can give a site a gradient or an asymmetry that the structure's symmetry forbids. Where it makes a site's atoms differ, the largest is given. An NQR line leaves out the hyperfine field of that order, which would split it.", "The remaining notes are on the crystal's structure and ground state.", "r²SCAN binds trivalent Yb too weakly, by about 0.6 eV for each Yb atom beyond its usual error, and divalent YbCl₂ by 0.4, in our tests against measurement. It also puts Yb's filled 4f levels too high, which narrows the gap of a compound of divalent Yb or closes it.", "Beside the open 4f shell of trivalent Ce, Eu or Yb, the gap in r²SCAN+U usually opens at the 4f levels, and was 4 to 8 times too narrow in our tests on five oxides.", "With spin–orbit coupling a gap in r²SCAN+U is usually too narrow, so it needn't be nearer the real one than the gap without.", "r²SCAN+U can choose the wrong magnetic order, or give one to a crystal that really has none."], "caution": "The crystal's structure or ground state is in some doubt; see the notes after the results.", "structure": {"cell": {"a": 5.313, "c": 10.193}, "sites": [["Na", "2a", 0, 0, 0], ["Yb", "2b", 0, 0, 0.5], ["Cu", "4d", 0, 0.5, 0.25], ["F", "16k", 0.1718, 0.3066, 0.6213]], "relaxed_in": "r²SCAN+U (U = 3 eV on Cu)", "starting_structure": "a calculated one from the Alexandria database"}, "values": {"sites": {"Na": {"Vzz_1e21_V_per_m2": 0.45, "asymmetry": 0.0, "isotope": "23Na", "quadrupole_coupling_size_MHz": 1.14, "highest_NQR_line_MHz": 0.572}, "Yb": {"Vzz_1e21_V_per_m2": null}, "Cu": {"Vzz_1e21_V_per_m2": -17.3, "asymmetry": 0.04, "Vzz_axis": "at right angles to c", "isotope": "63Cu", "quadrupole_coupling_size_MHz": 92.3, "highest_NQR_line_MHz": 46.2}, "F": {"Vzz_1e21_V_per_m2": 8.12, "asymmetry": 0.37}}}, "ground_state": {"method": "r²SCAN+U", "program": "dft", "energy_above_hull_meV_per_atom": 0, "magnetic_order": "ferrimagnetic"}, "notes_on_the_results": {"notes": ["In 10²¹ V/m², Vzz comes out as +7.06 (asymmetry 0.00) at Yb. That isn't given as a value, since the f shell may be partly filled, and this calculation can't be relied on for which of its orbitals are filled.", "Among the atoms of Cu, Vzz lies along 2 different directions.", "By Löwdin's projections, Cu's d orbitals hold 9.16 electrons, and dxy + dx²−y² − (dxz + dyz)/2 − dz² is −0.76, with z along the axis of Vzz. These counts move charge from anions to cations, so they compare only between sites with like neighbours, and to about 0.03 electron. A positive imbalance makes Vzz more positive, but uneven p orbitals, which aren't counted, often outweigh it.", "The remaining notes are on the crystal's structure and ground state.", "The electrons with a U may settle in several states, and this is the lowest that a search found in this cell."]}, "run_times": {"this_property": ["r²SCAN+U single point with electric field gradients (12 atoms, 256 k-points, spin-polarised): 2.1 min on 4 vCPUs (Intel Xeon).", "r²SCAN+U single point (12 atoms, 256 k-points, spin-polarised): 2.3 min on 4 vCPUs (Intel Xeon).", "Together these used 18 vCPU-minutes."]}}